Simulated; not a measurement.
{"formula": "TiPd3Be2", "space_group": "P4/mmm", "property": "relaxed structure and formation energy", "method": {"name": "r²SCAN", "program": "dft", "known_error": "On alloys and other crystals with few anions or none in our tests, it missed measured formation enthalpies by 0.05 eV per atom and volumes by 1.5% on average. Its competing phases and elements may have used any of our builds. Put on one zero, their energies agreed within 0.13 meV per atom in nine of ten, but about one magnetic run in fifty ended in another state."}, "notes": ["A learned potential took the relaxation's first steps, and DFT finished it. No distortion of lower symmetry was looked for, except any that an order of spins or orbitals brings, so the crystal may be unstable against one.", "The hull is built from a list of measured and predicted phases of these elements, in the same method. Most of those were relaxed by a learned potential and then loosely by DFT, which in a few left the potential's cell as it was.", "In our tests the cohesive energies of 22 transition metals missed by 0.4 eV per atom on average, and a compound carries its elements' errors in proportion.", "The states at the Fermi level are averaged over about 0.1 eV.", "A label such as Pd1 counts that element's sites, in the structure's order.", "The formation energy is relative to ω-Ti (lower in r²SCAN than its usual form), fcc Pd (ferromagnetic in r²SCAN, unlike the real metal; the moments lower that metal by about 10 meV per Pd atom) and hcp Be.", "Our list of phases has no other structure of this formula, so none was compared.", "r²SCAN can give a metal moments that are too large, or that the real one lacks, and can choose the wrong order."], "caution": "Some of these results are doubtful; see the notes after them.", "structure": {"cell": {"a": 2.786, "c": 9.674}, "sites": [["Ti", "1a", 0, 0, 0], ["Pd", "1d", 0.5, 0.5, 0.5], ["Pd", "2h", 0.5, 0.5, 0.2048], ["Be", "2g", 0, 0, 0.3493]], "relaxed_in": "r²SCAN", "before_relaxation": {"source": "a calculated one from the Open Quantum Materials Database", "space_group": "P4/mmm", "cell": {"a": 2.785, "c": 9.707}, "sites": [["Ti", "1a", 0, 0, 0], ["Pd", "1d", 0.5, 0.5, 0.5], ["Pd", "2h", 0.5, 0.5, 0.2046], ["Be", "2g", 0, 0, 0.3496]]}}, "values": {"formation_energy_eV_per_atom": -0.594, "energy_above_hull_meV_per_atom": 0, "cohesive_energy_eV_per_atom": 4.69, "band_gap_eV": 0.0, "states_at_fermi_level_per_eV_per_atom": 0.28, "unenhanced_sommerfeld_coefficient_mJ_per_K2_per_mol_of_atoms": 0.67, "density_g_per_cm3": 8.52, "volume_Å3_per_atom": 12.51, "magnetic_order": "antiferromagnetic", "kind_of_order_is_decided_in_this_method": false, "net_moment_μB_per_formula_unit": 0.0, "dimensions_of_bonding": 3, "is_polar": false, "nearest_neighbours_Å": {"Pd–Be": 2.42, "Ti–Ti": 2.79}, "neighbours": {"Ti": "4 Ti at 2.79 Å and 8 Pd at 2.79 Å [cuboctahedron]", "Pd1": "8 Be at 2.45 Å and 6 Pd (4 at 2.79 and 2 at 2.86 Å)", "Pd2": "4 Be at 2.42 Å, 5 Pd (4 at 2.79 and 1 at 2.86 Å) and 4 Ti at 2.79 Å", "Be": "8 Pd (4 at 2.42 and 4 at 2.45 Å) and 4 Be at 2.79 Å"}, "shortest_distances_of_other_pairs_Å": {"Ti–Be": 3.38}, "lowest_mixture_of_other_formulas": [{"formula": "TiPd5Be4", "space_group": "P4/mmm", "share_of_atoms": 0.556, "formation_energy_eV_per_atom": -0.59, "structure_is_from": "OQMD"}, {"formula": "TiPd2Be", "space_group": "P4/mmm", "share_of_atoms": 0.444, "formation_energy_eV_per_atom": -0.583, "structure_is_from": "OQMD"}], "energy_above_that_mixture_meV_per_atom": -7}, "notes_on_the_results": {"notes": ["The relaxed crystal is itself among the listed phases, one from OQMD.", "The magnetic order is undecided, since the lowest states are too close to rank with confidence."]}, "run_times": {"relaxation_and_ground_state": ["The learned potential PET-MAD, first guess at the structure, which DFT may not use (6 atoms): 16 s on 4 vCPUs (Intel Xeon).", "r²SCAN single point, 11 runs: from 7 s (6 atoms, 128 k-points, spin-polarised) to 31 s (6 atoms, 2,048 k-points, spin-polarised) on 4 vCPUs (Intel Xeon), summing to 3.1 min.", "r²SCAN single point, 5 runs (spin-polarised): from 15 s (24 atoms, 162 k-points, light settings) to 76 s (24 atoms, 512 k-points) on 16 vCPUs (Intel Xeon), summing to 2.9 min.", "r²SCAN relaxation (6 atoms, 484 k-points, spin-polarised, 5 steps): 19 s on 4 vCPUs (Intel Xeon).", "r²SCAN relaxation, 5 runs (spin-polarised): from 16 s (6 atoms, 1,176 k-points, 4 steps) to 1.8 min (24 atoms, 512 k-points, 4 steps) on 16 vCPUs (Intel Xeon), summing to 4.2 min.", "r²SCAN single point, 2 runs (12 atoms, spin-polarised, light settings): 52 s (243 k-points) and 1.8 min (256 k-points) on 4 vCPUs (Intel Xeon).", "r²SCAN single point with band energies (12 atoms, 1,024 k-points, bands at 167 k-points, spin-polarised): 22 s on 16 vCPUs (Intel Xeon).", "Together these used 2.4 vCPU-hours."]}}